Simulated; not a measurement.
{"formula": "CuBSeS", "space_group": "Cc", "property": "point defect", "of": {"defect": "Se vacancy"}, "method": {"name": "r²SCAN supercell at one k-point, searched from several starting structures in PBEsol, corrected for its size, and set against HSE06's band edges", "program": "VASP 6.6.1, with our DFT code for the band edges and the permittivity, and pydefect 0.10.1 for the correction", "known_error": "Seven anion vacancies' levels were 0.6 eV from measured ones on average; formation energies were 0.5 eV off for Schottky and Frenkel pairs, nearly all in halides, and a like calculation of neutral oxygen vacancies was 0.8 eV off."}, "notes": ["Charges from +2 to −2 were calculated, in a supercell of 64 atoms whose images lie 10.3 Å apart. There, at one mean-value k-point, away from Γ, VASP relaxed 14 defect structures with PBEsol, and then, with r²SCAN, the best at each charge that the defect held. A relaxation stops, often at its first step in the second functional, once it is predicted to gain under 4 meV more in the first or 8 meV in the second, and that gain is counted. One that runs out of steps may have up to 50 meV left. The size correction (after Kumagai and Oba) uses a static permittivity of 9.3 to 9.8 by axis.", "The remaining notes are on the crystal's structure and ground state.", "r²SCAN puts Cu's and Ag's filled d levels too high, so such a compound's gap is typically 0.6 to 1.1 eV too narrow, and can close."], "caution": "Some of these results are doubtful; see the notes after them.", "values": {"host_band_gap_eV": 2.37, "stable_charges": [2, 0, -1, -2], "transition_levels": [{"charges": "+2/0", "above_valence_band_eV": 0.34, "below_conduction_band_eV": 2.04}, {"charges": "0/-1", "above_valence_band_eV": 1.14, "below_conduction_band_eV": 1.23}, {"charges": "-1/-2", "above_valence_band_eV": 1.78, "below_conduction_band_eV": 0.59}], "formation_energy_with_fermi_level_at_valence_band_top_eV": {"+2": 1.73, "+1": 2.54, "0": 2.4, "-1": 3.55, "-2": 5.33}, "formation_energy_with_fermi_level_in_mid_gap_eV": 2.36, "growth_for_these_energies": {"favours_the_defect": "most", "chemical_potentials_from_elements_at_0_K_eV": {"Se": -0.25}, "in_equilibrium_with": ["the phases into which the crystal would decompose, in its place", "solid BS from our own calculations", "solid CuBS₂ from the Materials Project", "solid Cu₃BSe₄ from Alexandria", "solid CuB₄S₂ from our own calculations"]}, "opposite_growth": {"chemical_potentials_from_elements_at_0_K_eV": {"Se": -0.17}, "in_equilibrium_with": ["the phases into which the crystal would decompose, in its place", "solid BS from our own calculations", "solid CuBS₂ from the Materials Project", "solid Cu₃BSe₄ from Alexandria", "solid B₂S₃ from our own calculations"], "adds_to_formation_energy_eV": 0.08}, "unpaired_electrons": {"+2": 0, "0": 0, "-1": 1, "-2": 0}, "capture_of_a_carrier": {"charge_before": 0, "captures": "electron", "zero_phonon_line_eV": 1.23, "relaxation_energy_eV": 0.2, "mean_phonon_energy_meV": null, "huang_rhys_factor": null, "classical_barrier_to_nonradiative_capture_eV": null, "emission_peak_if_radiative_eV": 1.03, "emission_width_at_300_K_eV": 0.27}}, "structure": {"cell": {"a": 7.272, "b": 7.272, "c": 5.846, "beta": 127.08}, "sites": [["Cu", "4a", 0, 0.137, 0], ["B", "4a", 0.0228, 0.385, 0.5011], ["Se", "4a", 0.165, 0.1479, 0.7502], ["S", "4a", 0.1161, 0.4019, 0.2516]], "relaxed_in": "r²SCAN", "starting_structure": "a calculated one from the Open Quantum Materials Database"}, "ground_state": {"method": "r²SCAN", "program": "our DFT code", "energy_above_hull_meV_per_atom": 35, "magnetic_order": "none"}, "notes_on_the_results": {"notes": ["Aligned by the mean electrostatic potential, HSE06's valence-band top lies 0.62 eV below r²SCAN's, and its conduction-band bottom 0.09 eV above r²SCAN's, whose gap is 1.66 eV with the supercell's settings. Unless it is said below, a deep level stays put while those edges move, so its depth changes by that edge's shift.", "The level (+2/0) takes more than one electron at once (negative U), and there the charge +1 lies 0.47 eV higher.", "At a charge of +2, its 2 nearest B (at first 2.09 Å away) move about 0.6 Å outwards, and its 2 nearest Cu (at first 2.39 Å away) move about 0.35 Å outwards. At a charge of 0, one Cu atom nearby moves 2.2 Å, into the empty site, and then has 2 B at 2.12 Å and 1 Cu at 2.57 Å. At a charge of −1, with one unpaired electron and 63% of the atoms' spin on one Cu and two B, one Cu atom nearby moves 2.4 Å, into the empty site, and then has 2 B at 2.04 Å and 1 Cu at 2.52 Å. At a charge of −2, one Cu atom nearby moves 2.6 Å, into the empty site, and then has 2 B at 1.96 Å and 1 Cu at 2.46 Å.", "These energies put the crystal 35 meV per atom above its competing phases of other formulas, so it is taken as level with them, which narrows the chemical potentials' range or fixes them.", "At a charge of 0 the defect can capture an electron from the conduction-band bottom, which frees 1.23 eV. The atoms then rearrange, by 26.3 amu^½ Å in mass-weighted distance, and give 0.20 eV to phonons, so the emission peaks at 1.03 eV. An atom moves by 1.5 Å or more, so that distance is too long if a like site lies nearer. By the forces that set off that motion, the phonons' mean energy is 44 meV, and so the Huang–Rhys factor is 4.7. That makes the band 0.22 eV wide at half its height in the cold, and 0.27 eV at 300 K. The two states' parabolas cross 1.3 eV up, which is the classical barrier to capture without light. Any error in HSE06's gap passes into these energies. One pair of parabolas doesn't describe so long a move, so the phonons' energy, the Huang–Rhys factor and the barrier can't be trusted. In our tests in GaN, this method's emission peaks were 0.15 to 0.9 eV too low.", "The level (+2/0) lies inside r²SCAN's own valence band, and would leave the gap if it moved with that edge to HSE06's. At a charge of 0, −1 and −2 it has in effect become Cu on Se's site beside a vacancy of Cu. No barrier to that change was calculated, so a plain vacancy may persist, with other levels. Only the nearest neighbours are listed, so longer bonds may be left out."]}, "run_times": {"this_property": ["Our DFT code, r²SCAN single point (8 atoms, 75 k-points): 12 s on 4 vCPUs (AMD EPYC).", "Our DFT code, HSE06 single point with band energies (8 atoms, 75 k-points, bands at 2 k-points): 49 s on 16 vCPUs (AMD EPYC).", "Our DFT code, r²SCAN single point with band energies (8 atoms, 150 k-points, bands at 4 k-points): 15 s on 4 vCPUs (AMD EPYC).", "Our DFT code, r²SCAN DFPT Γ-point phonons, permittivity and Born charges with their ground state (8 atoms, 120 k-points, further k-points of its own for the field's response): 44 s on 16 vCPUs (AMD EPYC).", "pydefect, finite-size charge corrections, 22 runs: 1 to 5 s each on 4 vCPUs, summing to 60 s.", "Its runs, timed or not, include those on the perfect crystal, and any on an element, but not those behind its hull of competing phases."]}}